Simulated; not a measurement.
{"material": "amorphous SiO₂/largely crystalline HfO₂ with an oxide layer of 50% Pa and 50% Ta, at 3.6×10¹⁴ cations/cm²", "family": "thinner and thicker dipole layers between amorphous silica and largely crystalline hafnia", "design": {"dopant": "Ta", "codopant": "Pa", "share": 50, "cations": 4}, "added_cations_1e14_per_cm2": {"Pa": 1.81, "Ta": 1.81}, "method": "Learned potentials made this structure. NEP89 quenched the two films, and PET-MAD relaxed them, and then, with every mass set to 25 u, melted the middle of the stack at 5000 K, held it at 3200 K for 4.5 ps, cooled it to 1400 K in 9 ps and then to 100 K, and relaxed it. r²SCAN at 500 eV (PAW, Γ point, dipole correction) then relaxed it for up to 12 steps, towards 0.12 eV/Å. Atoms tagged 0 stayed where the potentials put them, and those tagged 2 moved as one body. The undoped stacks' and crystalline oxides' values were calculated beforehand in the DFT code, with the same PAW files. A threshold shift is the vacuum step of a blank, which is the same stack with a layer of HfO₂, less this stack's. The blank's layer has as many cations as this one. What HSE06 adds to the blank is taken from a blank with eight. No cell was tested for whether bonds still join the silica to the hafnia.", "check_against_measurements": "At this dose the method failed its check. With La, Al and Y, mean shifts from the blank were 0.165 V off, where predicting no shift gives 0.166, though the three came out in the measured order. From the stack with no layer, which wasn't the check's zero, they were 0.05 V off. The measured values were interpolated or scaled from other doses, and the other elements and quantities are unchecked at this one. No measured shift was compared for Pa. Measured with Ta alone, in other stacks: about +0.1 V from a cap of unknown dose (Sato et al., VLSI Symposium 2008).", "limits": "There is no silicon channel, gate metal or fixed charge, and the layer was put at the interface by hand. The potentials have no explicit long-range electrostatics. PET-MAD's energies favour large dipoles more than r²SCAN's do, so it probably exaggerates differences between layers. The slab's free faces can set its gap. The melt's height is fixed by an assumed volume for each oxide, which the added thickness mostly repeats.", "note": "This is one small glass. Its step scatters from glass to glass by 0.6 to 1.2 V, depending on the layer, so only the mean of many is a prediction. A state's shares are as the DFT code divides it among the atoms, and another division would give other shares.", "zero_of_the_shifts": "The blank only adds HfO₂ to HfO₂, which should shift nothing, yet its vacuum step lies 0.21 ± 0.05 V from that of the stack with no layer, for an unknown cause. So the zero of these shifts is unsure by about that much, and those from the blank were mostly more negative than the measured ones.", "threshold_shift_of_all_cells_V": {"mean": -0.216, "standard_error": 0.064, "cells": 125, "mean_from_the_stack_with_no_layer": -0.003}, "r2SCAN": {"vacuum_step_hafnia_less_silica_eV": -1.304, "slab_gap_eV": 2.629, "highest_filled_state_shares": {"O": 0.95, "Si": 0.0, "Hf": 0.04, "Ta": 0.0, "Pa": 0.0}, "lowest_empty_state_shares": {"O": 0.08, "Si": 0.0, "Hf": 0.01, "Ta": 0.0, "Pa": 0.91}, "threshold_shift_V": -0.402, "largest_force_left_eV_per_angstrom": 0.056, "dopants": {"Pa": {"effective_coordination_number": 4.36, "oxygen_bond_angstrom": 2.119, "share_of_its_oxygens_on_Si": 0.18, "share_of_its_oxygens_on_Hf": 0.82}, "Ta": {"effective_coordination_number": 4.42, "oxygen_bond_angstrom": 1.898, "share_of_its_oxygens_on_Si": 0.22, "share_of_its_oxygens_on_Hf": 0.67}}, "Si_O_Si_bridges": 43, "oxygens_on_one_Si": 11, "O_O_bonds": 0}, "structure_from_the_learned_potentials": {"cell_angstrom": [10.5, 10.5, 28.0], "elements": "O O O O O Si Si O Si Si Si Si O O O O O O Si O O O Si O Si Si O Si Si O O O O O O Si O O O O Si O O O O Si Si Si O O O Si Si Si O O O O O O O Si O O O Si O O Si Si O O Hf Hf O Hf Hf O Hf O O O O O Hf O O O O Hf O O Hf Hf Hf Hf Hf O Hf O O Hf Hf O O O O O O O O Hf O O Hf O Hf O O O O O Hf O O Hf O O O O O Hf O O O O Hf O Hf O O O Hf O O Ta O O O O Pa O O O O Ta Pa O", "tags": "11100010101011010011110001001100010111001110101101010011110111000111000021212112221112111112212111112221211122222222222121111112212221112112122211111111111111", "positions_angstrom": [[7.616, 0.937, 9.609], [1.29, 7.906, 9.571], [10.181, 8.177, 12.512], [3.056, 2.138, 5.144], [9.836, 2.84, 7.436], [6.588, 8.017, 8.393], [9.17, 8.106, 11.222], [6.633, 6.939, 7.189], [2.849, 8.233, 9.227], [5.746, 5.693, 6.701], [6.784, 3.866, 12.6], [9.728, 3.36, 5.882], [9.095, 9.508, 10.415], [7.303, 6.307, 17.806], [7.892, 8.933, 8.238], [2.826, 0.817, 10.38], [4.562, 0.267, 6.311], [6.863, 2.815, 7.376], [6.527, 6.778, 11.367], [3.857, 8.159, 14.138], [6.826, 2.439, 11.795], [6.457, 7.228, 9.805], [1.737, 2.535, 5.977], [1.404, 1.349, 7.053], [3.181, 6.99, 6.556], [0.517, 6.488, 9.717], [0.522, 5.616, 8.385], [4.098, 9.515, 7.177], [9.589, 0.04, 17.955], [3.751, 9.764, 12.425], [2.936, 9.624, 8.329], [5.341, 8.984, 8.066], [10.031, 4.957, 6.007], [0.76, 10.491, 11.67], [1.696, 6.51, 6.155], [1.333, 1.249, 10.844], [3.715, 8.257, 10.564], [2.52, 7.082, 12.401], [3.284, 7.019, 8.191], [5.412, 4.876, 8.062], [4.007, 0.545, 11.437], [0.467, 1.674, 9.572], [6.735, 5.173, 11.612], [1.871, 3.975, 6.746], [3.105, 4.477, 12.137], [6.883, 3.196, 5.782], [1.931, 5.606, 12.229], [2.8, 2.969, 12.665], [3.531, 8.483, 6.055], [1.454, 2.477, 11.903], [0.426, 2.668, 5.021], [3.852, 8.033, 12.291], [5.512, 3.273, 8.176], [0.095, 1.511, 8.009], [9.527, 6.908, 10.192], [7.802, 7.624, 11.967], [1.12, 5.521, 10.848], [3.979, 1.869, 12.409], [6.562, 4.777, 5.652], [5.44, 0.39, 10.762], [5.886, 9.83, 16.08], [8.512, 10.194, 9.05], [9.449, 0.382, 7.911], [4.343, 6.039, 5.976], [8.344, 2.953, 5.174], [6.441, 1.626, 10.464], [5.586, 2.742, 9.663], [5.276, 7.252, 12.243], [0.892, 5.282, 6.847], [4.426, 1.811, 5.934], [4.299, 2.592, 7.358], [5.72, 2.302, 5.086], [7.43, 1.783, 22.549], [0.464, 3.083, 18.888], [2.177, 0.639, 22.968], [10.032, 6.835, 14.256], [3.929, 1.79, 22.548], [0.617, 6.295, 15.893], [0.769, 8.202, 18.813], [2.174, 5.893, 22.976], [0.426, 3.043, 20.97], [9.177, 8.332, 22.917], [5.93, 9.298, 19.124], [2.098, 7.389, 17.695], [3.759, 3.14, 18.666], [5.681, 0.639, 22.971], [8.381, 9.971, 17.017], [5.7, 3.949, 13.812], [9.7, 0.174, 14.137], [7.231, 3.459, 18.753], [9.27, 9.625, 19.305], [0.424, 5.568, 21.161], [3.924, 7.043, 22.546], [4.227, 10.144, 14.57], [9.177, 9.7, 21.439], [1.469, 4.369, 15.56], [9.246, 5.529, 17.255], [5.485, 4.191, 19.366], [4.448, 3.594, 15.354], [0.362, 4.282, 17.304], [9.174, 5.891, 22.979], [0.426, 1.786, 22.549], [5.678, 9.704, 21.443], [3.211, 5.577, 15.364], [5.676, 5.895, 22.975], [2.241, 9.527, 19.386], [9.576, 7.23, 18.315], [7.051, 1.577, 18.532], [7.429, 0.318, 21.151], [5.676, 3.081, 22.923], [9.178, 3.078, 22.931], [2.176, 9.706, 21.44], [2.173, 8.334, 22.912], [0.426, 8.294, 20.959], [7.427, 7.04, 22.548], [0.426, 0.321, 21.153], [9.176, 4.45, 21.456], [7.436, 3.04, 20.97], [5.673, 8.335, 22.918], [5.527, 3.283, 17.057], [3.927, 8.295, 20.96], [10.44, 2.947, 15.068], [2.63, 0.074, 17.833], [0.53, 9.852, 17.491], [2.165, 0.244, 14.202], [5.972, 1.198, 16.934], [2.182, 4.223, 19.364], [7.431, 8.29, 20.961], [3.926, 5.567, 21.163], [9.769, 1.598, 18.187], [3.93, 0.321, 21.155], [5.677, 4.455, 21.453], [2.178, 3.08, 22.923], [8.141, 3.777, 16.92], [9.125, 4.315, 19.247], [2.918, 3.52, 16.809], [0.425, 7.042, 22.545], [7.544, 1.676, 15.395], [2.54, 7.463, 15.712], [9.175, 0.634, 22.969], [8.938, 5.319, 15.215], [7.428, 5.567, 21.162], [2.174, 4.453, 21.452], [3.928, 3.043, 20.966], [4.32, 1.137, 18.147], [8.657, 3.272, 15.097], [1.016, 8.302, 14.584], [6.101, 10.148, 13.566], [0.903, 5.346, 13.487], [4.595, 1.562, 15.336], [7.686, 9.889, 14.761], [8.537, 7.973, 14.952], [8.244, 3.739, 13.317], [3.224, 9.429, 16.28], [2.656, 3.154, 14.264], [0.721, 9.9, 13.482], [7.413, 8.206, 18.548], [1.958, 1.789, 18.6]]}, "structure_after_r2SCAN": {"cell_angstrom": [10.5, 10.5, 28.0], "elements": "O O O O O Si Si O Si Si Si Si O O O O O O Si O O O Si O Si Si O Si Si O O O O O O Si O O O O Si O O O O Si Si Si O O O Si Si Si O O O O O O O Si O O O Si O O Si Si O O Hf Hf O Hf Hf O Hf O O O O O Hf O O O O Hf O O Hf Hf Hf Hf Hf O Hf O O Hf Hf O O O O O O O O Hf O O Hf O Hf O O O O O Hf O O Hf O O O O O Hf O O O O Hf O Hf O O O Hf O O Ta O O O O Pa O O O O Ta Pa O", "tags": "11100010101011010011110001001100010111001110101101010011110111000111000021212112221112111112212111112221211122222222222121111112212221112112122211111111111111", "positions_angstrom": [[7.647, 0.98, 9.586], [1.287, 7.933, 9.541], [10.236, 8.24, 12.488], [3.056, 2.138, 5.144], [9.836, 2.84, 7.436], [6.588, 8.017, 8.393], [9.203, 8.145, 11.218], [6.633, 6.939, 7.189], [2.853, 8.24, 9.227], [5.746, 5.693, 6.701], [6.877, 3.95, 12.594], [9.728, 3.36, 5.882], [9.095, 9.552, 10.425], [7.506, 6.524, 17.873], [7.892, 8.933, 8.238], [2.941, 0.945, 10.344], [4.562, 0.267, 6.311], [6.863, 2.815, 7.376], [6.555, 6.839, 11.376], [3.929, 8.301, 14.143], [6.951, 2.542, 11.761], [6.464, 7.259, 9.812], [1.737, 2.535, 5.977], [1.404, 1.349, 7.053], [3.181, 6.99, 6.556], [0.52, 6.516, 9.704], [0.522, 5.616, 8.385], [4.098, 9.515, 7.177], [9.758, 0.263, 18.0], [3.824, 9.847, 12.405], [2.936, 9.624, 8.329], [5.341, 8.984, 8.066], [10.031, 4.957, 6.007], [0.91, 10.481, 11.585], [1.696, 6.51, 6.155], [1.424, 1.3, 10.811], [3.706, 8.296, 10.57], [2.576, 7.15, 12.45], [3.284, 7.019, 8.191], [5.412, 4.876, 8.062], [4.078, 0.642, 11.441], [0.515, 1.701, 9.559], [6.777, 5.24, 11.6], [1.871, 3.975, 6.746], [3.11, 4.532, 12.14], [6.883, 3.196, 5.782], [1.962, 5.686, 12.245], [2.828, 3.031, 12.698], [3.531, 8.483, 6.055], [1.502, 2.493, 11.922], [0.426, 2.668, 5.021], [3.893, 8.117, 12.301], [5.512, 3.273, 8.176], [0.095, 1.511, 8.009], [9.533, 6.945, 10.18], [7.839, 7.67, 11.97], [1.15, 5.602, 10.863], [4.027, 1.938, 12.454], [6.562, 4.777, 5.652], [5.533, 0.462, 10.828], [6.054, 10.011, 16.098], [8.507, 10.205, 9.045], [9.449, 0.382, 7.911], [4.343, 6.039, 5.976], [8.344, 2.953, 5.174], [6.51, 1.696, 10.468], [5.596, 2.767, 9.673], [5.308, 7.323, 12.246], [0.892, 5.282, 6.847], [4.426, 1.811, 5.934], [4.299, 2.592, 7.358], [5.72, 2.302, 5.086], [7.65, 1.989, 22.598], [0.67, 3.297, 18.944], [2.397, 0.846, 23.017], [10.103, 6.98, 14.261], [4.149, 1.996, 22.597], [0.694, 6.468, 15.911], [0.932, 8.438, 18.859], [2.394, 6.099, 23.025], [0.647, 3.249, 21.018], [9.397, 8.539, 22.966], [6.158, 9.528, 19.176], [2.209, 7.606, 17.708], [3.951, 3.342, 18.692], [5.902, 0.845, 23.02], [8.552, 10.18, 17.062], [5.781, 4.012, 13.791], [9.782, 0.318, 14.013], [7.452, 3.631, 18.82], [9.478, 9.828, 19.346], [0.645, 5.774, 21.21], [4.145, 7.249, 22.595], [4.347, 10.291, 14.567], [9.398, 9.907, 21.488], [1.59, 4.534, 15.59], [9.432, 5.731, 17.296], [5.698, 4.367, 19.395], [4.553, 3.698, 15.364], [0.537, 4.475, 17.347], [9.395, 6.097, 23.028], [0.646, 1.992, 22.598], [5.898, 9.91, 21.492], [3.275, 5.758, 15.366], [5.897, 6.101, 23.024], [2.45, 9.732, 19.413], [9.76, 7.442, 18.344], [7.218, 1.766, 18.558], [7.65, 0.524, 21.2], [5.896, 3.288, 22.972], [9.398, 3.284, 22.98], [2.396, 9.913, 21.488], [2.394, 8.54, 22.961], [0.646, 8.5, 21.008], [7.648, 7.246, 22.597], [0.646, 0.527, 21.202], [9.397, 4.656, 21.505], [7.656, 3.247, 21.019], [5.893, 8.542, 22.967], [5.671, 3.445, 17.044], [4.148, 8.501, 21.008], [10.52, 3.125, 15.12], [2.793, 0.276, 17.851], [0.704, 10.092, 17.527], [2.241, 0.373, 14.158], [6.108, 1.372, 16.993], [2.392, 4.427, 19.405], [7.652, 8.496, 21.01], [4.146, 5.774, 21.212], [9.931, 1.814, 18.278], [4.15, 0.527, 21.204], [5.897, 4.662, 21.502], [2.399, 3.287, 22.972], [8.316, 3.966, 16.982], [9.336, 4.529, 19.302], [3.072, 3.71, 16.835], [0.645, 7.248, 22.594], [7.678, 1.84, 15.446], [2.622, 7.637, 15.721], [9.396, 0.841, 23.018], [9.006, 5.502, 15.254], [7.649, 5.773, 21.211], [2.394, 4.66, 21.501], [4.149, 3.249, 21.015], [4.486, 1.324, 18.204], [8.751, 3.471, 15.131], [1.098, 8.44, 14.564], [6.221, 10.282, 13.595], [0.94, 5.452, 13.511], [4.683, 1.686, 15.379], [7.826, 10.091, 14.793], [8.663, 8.181, 14.97], [8.331, 3.888, 13.33], [3.363, 9.611, 16.285], [2.725, 3.266, 14.297], [0.819, 10.006, 13.429], [7.615, 8.404, 18.628], [2.14, 1.998, 18.615]]}, "run_times": ["melt and quench of 2 cells with the learned potential PET-MAD, 64 runs (158 atoms): 1,996 to 6,061 s each on 4 vCPUs (AMD EPYC, Intel Xeon).", "r²SCAN relaxation, 128 runs (158 atoms): 222 to 3,724 s each on 16 vCPUs (AMD EPYC, Intel Xeon).", "HSE06 single point, 4 runs (158 atoms): 370 to 707 s each on 16 vCPUs (AMD EPYC, Intel Xeon)."]}